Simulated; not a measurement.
{"formula": "K2CaPu3O12", "space_group": "P-1", "property": "magnetic ground state among collinear orders", "method": {"name": "r²SCAN+U (U = 1 eV on Pu)", "program": "dft", "known_error": "Our tests don't give its error for the magnetic order of a compound of Np or Pu, and it can choose the wrong order, or give one to a crystal that really has none."}, "notes": ["The moments are spins alone, and a site's is that within a sphere whose radius is about 0.4 of its atom's shortest bond.", "A label such as Pu1 counts that element's sites, in the structure's order.", "The values with spin–orbit coupling rest on a further run, with no atom moved and the spins started along c. All the others leave it out. A small change in an actinide's spin doesn't show that the coupling matters little.", "The crystal's structure is within 0.1 Å of space group C2/m.", "The moments on plutonium are the spins alone, without the orbital moment, which opposes the spin and is usually as large or larger. The real moments on plutonium, and their order, may be quite different, or they may vanish.", "With spin–orbit coupling a gap in r²SCAN+U is usually too narrow, so it needn't be nearer the real one than the gap without.", "With a U, an order of the f orbitals can distort a crystal far more than it really does."], "caution": "Some of these results are doubtful; see the notes after them.", "structure": {"cell": {"a": 7.004, "b": 7.017, "c": 7.184, "alpha": 66.77, "beta": 66.84, "gamma": 68.02}, "sites": [["K", "2i", 0.4101, 0.4108, 0.3058], ["Ca", "1a", 0, 0, 0], ["Pu", "1b", 0, 0, 0.5], ["Pu", "1c", 0, 0.5, 0], ["Pu", "1d", 0.5, 0, 0], ["O", "2i", 0.0117, 0.3815, 0.8103], ["O", "2i", 0.1216, 0.7551, 0.7717], ["O", "2i", 0.154, 0.1605, 0.4783], ["O", "2i", 0.245, 0.8802, 0.2245], ["O", "2i", 0.3236, 0.3247, 0.9944], ["O", "2i", 0.3837, 0.013, 0.8077]], "relaxed_in": "r²SCAN+U (U = 1 eV on Pu)", "starting_structure": "a calculated one from the Alexandria database"}, "values": {"magnetic_order": "antiferromagnetic", "kind_of_order_is_decided_in_this_method": false, "net_moment_μB_per_formula_unit": 0.0, "site_moments_μB": {"Pu1": [1.62, -1.62], "Pu3": [1.11, -1.11], "Pu2": [1.13, -1.13], "O4": [0.1, -0.1], "O5": [0.1, -0.1], "O2": [0.11, -0.11], "O1": [0.06, -0.06], "O3": [0.1, -0.1], "O6": [0.06, -0.06]}, "with_spin_orbit": {"sizes_of_spin_moments_μB": {"Pu": {"from": 1.04, "to": 1.48}}}, "without_it_on_the_same_k_points": {"sizes_of_spin_moments_μB": {"Pu": {"from": 1.11, "to": 1.62}}}, "list_of_orders": [{"order": "the ground state's order (spins opposed in none of the Pu1–Pu3 pairs at 3.91 Å, none of the Pu1–Pu2 pairs at 3.91 Å, none of the Pu2–Pu3 pairs at 3.92 Å, all at 5.81 Å and all of the Pu1–Pu2 pairs at 5.93 Å)", "energy_meV_per_magnetic_atom": -2.1}, {"order": "parallel spins", "energy_meV_per_magnetic_atom": 0}, {"order": "spins opposed in all of the Pu1–Pu3 pairs at 3.91 Å, none of the Pu1–Pu2 pairs at 3.91 Å, all of the Pu2–Pu3 pairs at 3.92 Å, none at 5.81 Å and all of the Pu1–Pu2 pairs at 5.93 Å", "energy_meV_per_magnetic_atom": 0.1}]}, "ground_state": {"method": "r²SCAN+U", "program": "dft", "energy_above_hull_meV_per_atom": 61}, "notes_on_the_results": {"notes": ["By their coarse meshes of k-points, the list's energies can be several meV off.", "The crystal's relaxation began in space group R-3m with 18 atoms in the primitive cell, and didn't keep that symmetry.", "The magnetic order is undecided, since the lowest states are too close to rank with confidence. One of them has a net moment of 2.0 μB per formula unit, and the values are for another. Spins are parallel out to 3.92 Å, and opposed in all of the Pu2–Pu3 pairs at 5.81 Å and in all of the Pu1–Pu3 pairs at 5.92 Å. The spins form alternating (111) layers, 5.4 Å apart.", "This is the lowest state found from 26 collinear starts. The list's distances and energies, per Pu, are from rougher runs with fewer k-points, on the structure relaxed from parallel spins. With the full k-points, and relaxed only where that promised a gain, this state lies 0.4 meV per Pu below parallel spins. Relaxing this order promised next to no gain, so its structure is the one to which the parallel start relaxed. The list leaves out further states, from +0.5 up.", "The electrons with a U may settle in several states, and this is the lowest that a search found in this cell. The orbitals with a U have less symmetry than the starting structure, and the atoms were free to follow.", "The ground state's band edges weren't searched for again with spin–orbit coupling, so its gap with that may be too wide."]}}